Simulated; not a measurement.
{"formula": "KSb2O4(PO4)", "space_group": "C2/c", "property": "electric field gradients and quadrupole couplings", "method": {"name": "r²SCAN", "program": "dft", "known_error": "In our tests on 74 crystals, 83 quadrupole couplings of various elements lay typically 10% from the measured ones, and within 25% four times in five, though small ones can be far off."}, "notes": ["The gradients are for atoms at rest. Vzz is the tensor's principal value of largest size. A coupling is the size of eQVzz/h, for the isotope's tabulated quadrupole moment Q (Stone, IAEA, INDC(NDS)-0833, 2021). A site's number counts its element's sites in the structure's order.", "Spin–orbit coupling is left out, which can move the gradients at and beside Sb. In our tests it moved some heavy elements' by next to nothing, and Bi's in Bi₂Se₃ by over half.", "The remaining notes are on the crystal's structure and ground state.", "The gap in r²SCAN is typically 20 to 30% too narrow, by our tests."], "caution": "Some of these results are doubtful; see the notes after them.", "values": {"sites": {"K": {"Vzz_1e21_V_per_m2": 2.52, "asymmetry": 0.7, "isotope": "39K", "quadrupole_coupling_size_MHz": 3.67, "highest_NQR_line_MHz": 1.98}, "Sb1": {"Vzz_1e21_V_per_m2": -12.1, "asymmetry": 0.27, "Vzz_axis": "at 17° to its shortest bond (to O)", "isotope": "121Sb", "quadrupole_coupling_size_MHz": 159, "highest_NQR_line_MHz": 46.9}, "Sb2": {"Vzz_1e21_V_per_m2": 18.1, "asymmetry": 0.25, "Vzz_axis": "towards a neighbouring O", "isotope": "121Sb", "quadrupole_coupling_size_MHz": 238, "highest_NQR_line_MHz": 70.4}, "P": {"Vzz_1e21_V_per_m2": 1.12, "asymmetry": 0.95}, "O1": {"Vzz_1e21_V_per_m2": 12.7, "asymmetry": 0.25, "isotope": "17O", "quadrupole_coupling_size_MHz": 7.88, "highest_NQR_line_MHz": 2.33}, "O2": {"Vzz_1e21_V_per_m2": 10.7, "asymmetry": 0.71, "isotope": "17O", "quadrupole_coupling_size_MHz": 6.63, "highest_NQR_line_MHz": 1.84}, "O3": {"Vzz_1e21_V_per_m2": 10.9, "asymmetry": 0.57, "isotope": "17O", "quadrupole_coupling_size_MHz": 6.75, "highest_NQR_line_MHz": 1.92}, "O4": {"Vzz_1e21_V_per_m2": 12.3, "asymmetry": 0.6, "isotope": "17O", "quadrupole_coupling_size_MHz": 7.61, "highest_NQR_line_MHz": 2.15}, "O5": {"Vzz_1e21_V_per_m2": 12.8, "asymmetry": 0.76, "isotope": "17O", "quadrupole_coupling_size_MHz": 7.91, "highest_NQR_line_MHz": 2.18}, "O6": {"Vzz_1e21_V_per_m2": -10.3, "asymmetry": 0.9, "isotope": "17O", "quadrupole_coupling_size_MHz": 6.38, "highest_NQR_line_MHz": 1.72}, "O7": {"Vzz_1e21_V_per_m2": 11.3, "asymmetry": 0.45, "isotope": "17O", "quadrupole_coupling_size_MHz": 7.0, "highest_NQR_line_MHz": 2.03}, "O8": {"Vzz_1e21_V_per_m2": 11.9, "asymmetry": 0.68, "isotope": "17O", "quadrupole_coupling_size_MHz": 7.36, "highest_NQR_line_MHz": 2.05}}}, "structure": {"cell": {"a": 12.34, "b": 7.111, "c": 15.079, "beta": 95.82}, "sites": [["K", "8f", 0.0283, 0.1207, 0.3844], ["Sb", "8f", 0.1768, 0.3687, 0.937], ["Sb", "8f", 0.2483, 0.3728, 0.2533], ["P", "8f", 0.1011, 0.3872, 0.6061], ["O", "8f", 0.0149, 0.3672, 0.9381], ["O", "8f", 0.1111, 0.4495, 0.1736], ["O", "8f", 0.1278, 0.199, 0.6538], ["O", "8f", 0.1617, 0.1806, 0.8421], ["O", "8f", 0.166, 0.4222, 0.3548], ["O", "8f", 0.1667, 0.1668, 0.0284], ["O", "8f", 0.1757, 0.4212, 0.5322], ["O", "8f", 0.1843, 0.1218, 0.2473]], "relaxed_in": "r²SCAN", "starting_structure": "a calculated one from the Materials Project"}, "ground_state": {"method": "r²SCAN", "program": "dft", "energy_above_hull_meV_per_atom": 0, "magnetic_order": "none"}, "notes_on_the_results": {"notes": ["By Löwdin's projections, Sb1's p orbital along the axis of Vzz holds 0.58 electrons, and the two across it 0.57 each on average; Sb2's p orbital along the axis of Vzz holds 0.57 electrons, and the two across it 0.58 each on average. These counts move charge from anions to cations, so they compare only between sites with like neighbours, and to about 0.03 electron. In our tests an imbalance of under 0.2 electron followed the gradient poorly.", "Where the asymmetry is near 1, Vzz's sign and axis say little.", "The remaining notes are on the crystal's structure and ground state.", "The crystal's relaxation began in space group Cc with 48 atoms in the primitive cell, and ended within 0.03 Å of the higher symmetry of space group C2/c."]}, "run_times": {"this_property": ["r²SCAN single point with electric field gradients (48 atoms, 72 k-points): 17 s on 16 vCPUs (AMD EPYC).", "r²SCAN single point (48 atoms, 72 k-points): 44 s on 16 vCPUs (AMD EPYC).", "Together these used 16 vCPU-minutes."]}}